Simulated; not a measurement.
{"formula": "AuSn", "space_group": "P6_3/mmc", "property": "relaxed structure and ground state", "method": {"name": "r²SCAN0", "program": "dft", "in_general": "The crystal is relaxed with density functional theory in a plane-wave PAW code, using r²SCAN0, a hybrid of r²SCAN with a quarter of exact exchange, with spin. DFT starts from a learned potential's guess (PET-MAD or PET-OMat) where that lies near the starting structure, and from the starting structure too where the guess goes far. A few collinear magnetic orders are tried wherever a moment survives, and the relaxation keeps the starting symmetry unless such an order lowers it. All this is at 0 K, for perfectly ordered crystals, without zero-point energy, spin–orbit coupling, a Hubbard U or long-range dispersion forces. Here r²SCAN relaxes each crystal first and searches its magnetic orders. r²SCAN0 then relaxes it again on a coarser k-mesh, and its energy is corrected to the usual mesh by the change that r²SCAN shows between the two. In HSE06, where we tested it, that leaves an error of about 2 meV per atom in an insulator, and up to 20 in a metal. Where both functionals give a crystal no moments and a gap of over 0.15 eV, and r²SCAN shows that the coarser mesh displaces its structure, that is corrected in the same way."}, "notes": ["r²SCAN0 began from r²SCAN's result, and ran on a coarser k-mesh. Its energy is corrected to the usual mesh by the change that r²SCAN shows between the two, which in a metal leaves it uncertain by 5 to 20 meV per atom."], "structure": {"cell": {"a": 4.338, "c": 5.573}, "sites": [["Au", "2a", 0, 0, 0], ["Sn", "2c", "1/3", "2/3", 0.25]], "relaxed_in": "r²SCAN0", "starting_structure": "a measured one from the Crystallography Open Database", "before_relaxation": {"space_group": "P6_3/mmc", "cell": {"a": 4.323, "c": 5.523}, "sites": [["Au", "2a", 0, 0, 0], ["Sn", "2c", "1/3", "2/3", 0.25]]}}, "values": {"volume_Å3_per_atom": 22.71, "density_g_per_cm3": 11.54, "formation_energy_eV_per_atom": -0.074, "band_gap_eV": 0.0, "magnetic_order": "none"}, "measured": ["Measured at an unlisted temperature: a = 4.323 Å and c = 5.523 Å (Zeitschrift für Physikalische Chemie, Abteilung B: Chemie der Elementarprozesse, Aufbau der Materie 14, 91, 1931; COD 1510301). Cells that old were often given in kX units, and so may be 0.2% too short. The relaxed volume is 1.6% larger."], "notes_on_the_results": {"notes": ["Relaxed AuSn: space group P6_3/mmc, 4 atoms in the primitive cell, 22.71 Å³ per atom, 11.54 g/cm³", "Neighbours: Au has 2 Au at 2.79 Å and 6 Sn at 2.87 Å. Sn has 6 Au at 2.87 Å. The shortest Sn–Sn distance is 3.75 Å.", "Formation energy: −0.074 eV per atom, from fcc Au (space group Fm-3m) and grey Sn (space group Fd-3m).", "Magnetism: no moments. No lower state with moments came from a search in r²SCAN.", "r²SCAN had relaxed the crystal to 23.00 Å³ per atom.", "Band gap (r²SCAN0): none, so it is a metal."]}, "run_times": {"this_calculation": ["r²SCAN single point, 6 runs (4 atoms): from 4 s (448 k-points, spin-polarised, light settings) to 11 s (2,700 k-points) on 4 vCPUs, summing to 44 s.", "r²SCAN relaxation (4 atoms, 567 k-points, 4 steps): 7 s on 16 vCPUs (AMD EPYC).", "r²SCAN relaxation (4 atoms, 2,700 k-points, 5 steps): 27 s on 4 vCPUs (Intel Xeon 6975P-C).", "r²SCAN0 relaxation (4 atoms, 294 k-points, 4 steps): 91 s on 16 vCPUs (AMD EPYC).", "Together these used 31 vCPU-minutes."]}}